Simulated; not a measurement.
{"formula": "La3AlO6", "space_group": "Cmc2_1", "property": "surface energy and band edges", "of": {"face": "(0 1 0)", "termination": "2 O, with O at 0.48 Å beneath it as cut"}, "method": {"name": "r²SCAN on a slab, with HSE06 for the band edges that are marked so", "program": "dft", "known_error": "In our tests on ten faces, ionisation energies were on average 0.4 eV off in HSE06 and 0.8 in r²SCAN, and up to 1.1 and 1.7 too low (MgO), and seven faces' affinities 0.3 and 0.4 eV off on average, and up to 0.9 and 1.2; the surface energy is untested."}, "notes": ["The band edges are the crystal's own, and leave out the face's states in the gap.", "The cut breaks 22.7 La–O (2.37 to 2.74 Å) bonds per nm², for the two new faces together.", "The slab is bare and stoichiometric. A learned potential (PET-OMat) chose its cut and starting positions, from which r²SCAN relaxed it, with its middle held. A reconstruction may have been missed.", "The remaining notes are on the crystal's structure and ground state.", "The gap in r²SCAN is typically 20 to 30% too narrow, by our tests."], "caution": "Some of these results are doubtful; see the notes after them.", "structure": {"cell": {"a": 9.367, "b": 11.782, "c": 5.637}, "sites": [["La", "4a", 0, 0.1062, 0], ["La", "8b", 0.1929, 0.3924, 0.0357], ["Al", "4a", 0, 0.307, 0.5763], ["O", "4a", 0, 0.2875, 0.2642], ["O", "4a", 0, 0.4487, 0.6876], ["O", "8b", 0.147, 0.2418, 0.726], ["O", "8b", 0.159, 0.0107, 0.2715]], "relaxed_in": "r²SCAN", "starting_structure": "a calculated one from the Materials Project", "slab": {"atoms": 120, "thickness_A": 17.7, "surface_cell": {"a": 9.37, "b": 11.27, "gamma": 90.0}}}, "values": {"surface_energy_J_per_m2": 1.33, "ionisation_energy_eV": 5.7, "electron_affinity_eV": 0.98, "ionisation_energy_hse06_eV": 6.35, "electron_affinity_hse06_eV": 0.55, "gap_at_face_eV": 3.77, "filled_surface_states_above_valence_top_eV": 0.47, "empty_surface_states_below_conduction_bottom_eV": 0.48, "tensile_surface_stress_averaged_over_directions_N_per_m": 1.9, "outer_atoms_move_out_from_slab_middle_A": {"O": {"least": -0.63, "greatest": -0.4}}}, "ground_state": {"method": "r²SCAN", "program": "dft", "energy_above_hull_meV_per_atom": 23, "magnetic_order": "none"}, "notes_on_the_results": {"notes": ["Relaxing doubles the face's cell.", "It moves O atoms by up to 1.3 Å, so the values are of a face that has rearranged, and may no longer end as it was cut.", "The lowest of the face's empty states lies only 1.46 eV under the vacuum level, and so may reach well outside the face."]}, "run_times": {"this_property": ["The learned potential PET-OMat, first guess at the structure, which DFT may not use (20 atoms): 7 s on 4 vCPUs (AMD EPYC).", "The learned potential PET-OMat, screening and relaxations of candidate slabs, 4 runs (at most 128 atoms): from 1.8 min (1 face) to 11 min (13 faces) on 16 vCPUs (AMD EPYC), summing to 20 min.", "r²SCAN relaxation in a fixed cell, 6 runs (cell with vacuum): from 25 s (40 atoms, 9 k-points, 5 steps) to 2.1 min (120 atoms, 4 k-points, 7 steps) on 16 vCPUs (AMD EPYC), summing to 7.7 min.", "r²SCAN single point, 13 runs: from 14 s (40 atoms, 12 k-points, cell with vacuum) to 15 min (120 atoms, 32 k-points, cell with vacuum) on 16 vCPUs, summing to 40 min.", "r²SCAN single point, 5 runs: from 15 s (20 atoms, 48 k-points) to 56 s (40 atoms, 30 k-points) on 4 vCPUs (AMD EPYC), summing to 2.6 min.", "r²SCAN single point with band energies, 3 runs (cell with vacuum): from 76 s (60 atoms, 12 k-points, bands at 22 k-points) to 3.6 min (120 atoms, 6 k-points, bands at 12 k-points) on 16 vCPUs (AMD EPYC), summing to 8.0 min.", "r²SCAN single point with band energies, 2 runs (20 atoms, bands at 1 k-point): 11 s (16 k-points) and 14 s (36 k-points) on 4 vCPUs (AMD EPYC).", "HSE06 single point (20 atoms, 16 k-points): 19 s on 16 vCPUs (Intel Xeon).", "HSE06 single point, 2 runs (cell with vacuum): 11 min (40 atoms, 6 k-points) and 44 min (60 atoms, 3 k-points) on 16 vCPUs (AMD EPYC).", "HSE06 single point (80 atoms, 4 k-points, cell with vacuum): 4.4 h on 32 vCPUs (AMD EPYC).", "Together these used 177 vCPU-hours.", "These runs were for 5 cuts of its faces together."]}}